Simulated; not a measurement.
{"formula": "CuZn3", "space_group": "Pmmn", "property": "Bader charges", "method": {"name": "r²SCAN, with Bader's analysis of the density", "program": "our DFT code", "known_error": "In our tests on over 100 crystals, our DFT code's and VASP's mean charges of an element differed by 0.01 e in the median, and by about 0.3 e at most, in perchlorates, where our DFT code's match a calculation with all the electrons."}, "notes": ["A Bader charge is not an oxidation state: in a salt it's usually smaller, and in an alloy it also counts how the atoms share the space.", "Our own script averages the atoms' charges, and gives any maximum of the density on a bond between two like atoms of a non-metal or metalloid to those atoms.", "Electrons between the atoms, as in an electride, count as an atom's unless the density has a maximum there."], "structure": {"origin_choice": 2, "cell": {"a": 4.232, "b": 5.346, "c": 4.643}, "sites": [["Cu", "2a", 0.25, 0.25, 0.169], ["Zn", "2b", 0.25, 0.75, 0.1564], ["Zn", "4e", 0.25, 0.0012, 0.6684]], "relaxed_in": "r²SCAN", "starting_structure": "a calculated one from the Open Quantum Materials Database"}, "values": {"mean_charges_e": {"Cu": -0.21, "Zn": 0.07}, "mean_basin_volumes_Å3": {"Cu": 13.2, "Zn": 13.1}}, "ground_state": {"method": "r²SCAN", "program": "our DFT code", "energy_above_hull_meV_per_atom": 3, "magnetic_order": "none"}, "run_times": {"this_property": ["Our DFT code, r²SCAN single point with Bader charges (8 atoms, 864 k-points): 23 s on 4 vCPUs (Intel Xeon)."]}}